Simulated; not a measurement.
{"formula": "Zn3BeS4", "space_group": "P-43m", "property": "lattice thermal conductivity", "of": {"temperature_K": 300}, "method": {"name": "the phonons' Boltzmann equation with three-phonon, four-phonon and isotope scattering, and wave-like tunnelling between branches, on forces from r²SCAN", "program": "The DFT code, phono3py 4.13 and FourPhonon 1.3, with our own scripts for the force constants", "known_error": "In our test of r²SCAN near 300 K on 44 crystals that are bonded in three dimensions, it lay typically 13% above single crystals' measured values and 50% above polycrystals', and one in ten was off by a factor of 2."}, "notes": ["Zn and Be are ordered here on sites with like surroundings, over which a real sample may mix them at random. The conductivity is the ordered model's. Scattering by disorder is left out, so the disordered alloy's may be several times lower, above all where it mixes unlike masses.", "The conductivity is a mean over directions, for the perfect lattice as it is at 0 K, whether or not that survives to this temperature.", "The force constants were fitted to the forces in 78 randomly displaced supercells, with Born charges found by perturbation theory with r²SCAN.", "The strongest bonds set the cubic forces' share, which says little of a loosely held atom.", "The carriers' medians are weighted by the heat that each mode carries, and that of the free path needn't be the product of the other two. These medians follow whichever modes still carry the heat, so more scattering can raise them.", "Branches are counted from the lowest at each wavevector.", "The phonons' mesh has 1,331 wavevectors, and a listed mode's share of the heat is that of all its equivalent wavevectors together. The modes nearest Γ also stand for the longer waves that the mesh misses, so their shares, and those of the lowest frequencies, depend on the mesh.", "Tunnelling between branches is in the conductivity, and is left out of the shares of the heat and of the medians.", "The grains' walls are taken to scatter every phonon.", "Wavevectors q are in the reciprocal axes of the conventional cell.", "The remaining notes are on the crystal's structure and ground state.", "The gap in r²SCAN is typically 20 to 30% too narrow, by our tests."], "values": {"conductivity_W_per_m_K": 18, "isotopically_pure_conductivity_W_per_m_K": 19, "conductivity_in_100_nm_grains_W_per_m_K": 7.2, "frequency_below_which_heat_is_carried_in_100_nm_grains_cm-1": {"50%": 79, "90%": 129}, "percent_of_heat_by_the_lowest_three_branches_in_100_nm_grains": 70, "lattice_thermal_diffusivity_mm2_per_s": 9.1, "isochoric_heat_capacity_MJ_per_m3_K": 1.97, "heat_carriers": {"median_free_path_nm": 160, "median_speed_km_per_s": 3.1, "median_lifetime_ps": 47, "percent_of_heat_capacity_that_carries_half_the_heat": 0.65}, "frequency_below_which_heat_is_carried_cm-1": {"50%": 56, "90%": 112}, "percent_of_heat_by_frequency_cm-1": {"0 to 40": 32, "40 to 60": 21, "60 to 80": 22, "80 to 100": 12, "100 to 120": 6, "120 to 140": 4, "over 140": 3}, "percent_of_heat_by_branch": {"1": 32, "2": 24, "3": 30, "4": 2, "5": 1, "6": 4, "7 to 24": 7}, "modes_that_carry_the_most_heat": [{"branch": 3, "at": "q = (1/11, 0, 0)", "equivalent_wavevectors": 6, "frequency_cm-1": 32, "speed_km_per_s": 5.5, "lifetime_ps": 230, "percent_of_heat": 9.2}, {"branch": 3, "at": "q = (1/11, 1/11, 0)", "equivalent_wavevectors": 12, "frequency_cm-1": 49, "speed_km_per_s": 5.8, "lifetime_ps": 89, "percent_of_heat": 6.8}, {"branch": 1, "at": "q = (1/11, 1/11, 0)", "equivalent_wavevectors": 12, "frequency_cm-1": 21, "speed_km_per_s": 2.6, "lifetime_ps": 320, "percent_of_heat": 4.8}, {"branch": 2, "at": "q = (1/11, 0, 0)", "equivalent_wavevectors": 6, "frequency_cm-1": 21, "speed_km_per_s": 3.6, "lifetime_ps": 280, "percent_of_heat": 4.8}, {"branch": 1, "at": "q = (1/11, 0, 0)", "equivalent_wavevectors": 6, "frequency_cm-1": 21, "speed_km_per_s": 3.6, "lifetime_ps": 280, "percent_of_heat": 4.8}, {"branch": 3, "at": "q = (2/11, 1/11, 0)", "equivalent_wavevectors": 24, "frequency_cm-1": 74, "speed_km_per_s": 5.2, "lifetime_ps": 48, "percent_of_heat": 4.6}, {"branch": 1, "at": "q = (2/11, 1/11, 0)", "equivalent_wavevectors": 24, "frequency_cm-1": 38, "speed_km_per_s": 3.3, "lifetime_ps": 87, "percent_of_heat": 3.4}, {"branch": 3, "at": "q = (2/11, 1/11, 1/11)", "equivalent_wavevectors": 24, "frequency_cm-1": 84, "speed_km_per_s": 5.2, "lifetime_ps": 30, "percent_of_heat": 2.8}], "heat_capacity_weighted_anharmonic_linewidth_percent_of_frequency": 0.83, "cubic_forces_at_classical_thermal_displacements_percent_of_harmonic": 18, "four_phonon_percent_of_heat_carrying_phonons_scattering": 10, "tunnelling_percent_of_conductivity": 1}, "structure": {"cell": {"a": 5.26}, "sites": [["Zn", "3c", 0, 0.5, 0.5], ["Be", "1a", 0, 0, 0], ["S", "4e", 0.2356, 0.2356, 0.2356]], "relaxed_in": "r²SCAN", "starting_structure": "a calculated one from the Alexandria database"}, "ground_state": {"method": "r²SCAN", "program": "dft", "energy_above_hull_meV_per_atom": 20, "magnetic_order": "none"}, "notes_on_the_results": {"notes": ["The conductivity would be 11% higher without four-phonon scattering, and 1% lower in the relaxation-time approximation.", "Our own correction for the longest sound waves, which phono3py's mesh samples poorly, gives 14% of the conductivity.", "By the fitted force constants, the lowest optical mode at Γ is 98 cm⁻¹, with 83% of its kinetic energy on Zn and 17% on S; and the lowest mode of the waves that double the cell, at R, is 78 cm⁻¹, with 76% of its kinetic energy on Zn and 24% on S. A mode can be low because its atoms are heavy, so these shares needn't show which atom is held most loosely.", "A separate calculation of its harmonic spectrum, by frozen waves, found no imaginary mode at its own wavevectors."]}, "run_times": {"this_property": ["Drawing of randomly displaced supercells: 1 s on 4 vCPUs (AMD EPYC).", "r²SCAN single point, 56 runs: from 6 s (32 atoms, 16 k-points) to 15 s (40 atoms, 16 k-points) on 16 vCPUs, summing to 8.0 min.", "r²SCAN single point, 26 runs: from 9 s (24 atoms, 16 k-points) to 17 s (24 atoms, 24 k-points) on 4 vCPUs (AMD EPYC), summing to 6.2 min.", "r²SCAN DFPT permittivity and Born charges with their ground state (8 atoms, 54 k-points, further k-points of its own for the field's response): 13 s on 4 vCPUs (AMD EPYC).", "phono3py and FourPhonon, phonon Boltzmann transport with three-phonon scattering and randomly sampled four-phonon processes, after a fit of force constants to given forces (8 atoms, 1,331 three-phonon q-points): 70 s on 16 vCPUs (Intel Xeon).", "Together these used 2.9 vCPU-hours."]}}